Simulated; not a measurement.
{"formula": "Mg5Se4S", "space_group": "Immm", "property": "point defect", "of": {"defect": "Li on Mg's site", "site": ["Mg", "2a", 0, 0, 0]}, "method": {"name": "HSE06 supercell at one k-point, with the atoms held where r²SCAN left them after a search in PBEsol, and corrected for its size", "program": "VASP 6.6.1, with our DFT code for the band gap and the permittivities, and pydefect 0.10.1 for the correction", "known_error": "Only two deep acceptors' levels were checked, which were 0.06 and 0.13 eV deeper than measured; it binds localised holes less deeply than our study in r²SCAN, by up to 2 eV in the widest gaps."}, "notes": ["Only the nearest neighbours are listed, so longer bonds may be left out.", "The remaining notes are on the crystal's structure and ground state.", "The gap in r²SCAN is typically 20 to 30% too narrow, by our tests."], "caution": "Some of these results are doubtful; see the notes after them.", "structure": {"cell": {"a": 3.83, "b": 5.422, "c": 19.167}, "sites": [["Mg", "2a", 0, 0, 0], ["Mg", "4i", 0, 0, 0.2016], ["Mg", "4i", 0, 0, 0.4055], ["Se", "4j", 0.5, 0, 0.0991], ["Se", "4j", 0.5, 0, 0.302], ["S", "2d", 0.5, 0, 0.5]], "relaxed_in": "r²SCAN", "starting_structure": "a calculated one from the Alexandria database"}, "values": {"host_band_gap_eV": 2.69, "stable_charges": [0, -1], "further_charges_may_be_stable": true, "transition_levels": [{"charges": "0/-1", "above_valence_band_eV": 0.03, "below_conduction_band_eV": 2.67, "kind": "shallow acceptor"}]}, "ground_state": {"method": "r²SCAN", "program": "our DFT code", "energy_above_hull_meV_per_atom": 17, "magnetic_order": "none"}, "notes_on_the_results": {"notes": ["Charges from +1 to −1 were calculated, in a supercell of 60 atoms whose images lie 11.5 Å apart. There, at one mean-value k-point, away from Γ, VASP relaxed eleven defect structures with PBEsol, and then, with r²SCAN, the best at each charge that the defect held. A relaxation stops, often at its first step in the second functional, once it is predicted to gain under 4 meV more in the first or 8 meV in the second, and that gain is counted. One that runs out of steps may have up to 50 meV left. The size correction (after Kumagai and Oba) uses a static permittivity of 16.7 to 18.6 by axis. Of three sites it is on the one that is lowest at a charge of −1, by 0.02 and 0.02 eV in PBEsol. Its other charges were started only there, and on another site its levels may differ.", "VASP then ran HSE06 on two of the defect's structures and on the perfect cell, with the atoms held. Those are the states that were stable in r²SCAN or might become so, and the hybrid hasn't tested any other charge. The valence-band top is the perfect cell's highest level, moved by r²SCAN's step from its k-point to the true top, and the gap of 2.7 eV is HSE06's by our DFT code.", "As the Fermi level rises through the gap, the defect's charge goes from 0 to −1. (0/−1) is shallow: no deeper state of its hole was found, and a hydrogen-like model with a calculated band mass of 0.61 free-electron masses binds it by roughly 0.028 eV. No positive state was found to be stable in the gap (but no starting structure put a second hole into the first one's distortion).", "Counting from the valence-band top, the study from r²SCAN's energies, in the same gap, has (0/−1) at 0.04 eV. That study's energy at a charge of 0 isn't plain r²SCAN's, whose self-interaction tends to spread a carrier. The trapped hole's energy is taken from its orbital, as calculated in the same structure without that carrier.", "At a charge of −1, it has 4 Se at 2.72 Å and 2 S at 2.79 to 2.82 Å, where Mg had 4 Se at 2.70 Å and 2 S at 2.71 Å.", "A shallow level's depth isn't the hybrid's own, since the model takes its mass and permittivity from the study in r²SCAN. HSE06 often makes so wide a gap too narrow, by a few tenths of an eV or, in the widest, by over 2 eV, so levels may lie further from one edge or both than is given, and one just inside the true gap may be missed."]}, "run_times": {"this_property": ["Our DFT code, r²SCAN single point (10 atoms, 48 k-points): 8 s on 4 vCPUs (AMD EPYC).", "Our DFT code, HSE06 single point with band energies (10 atoms, 64 k-points, bands at 1 k-point): 61 s on 16 vCPUs (AMD EPYC).", "Our DFT code, r²SCAN single point with band energies (10 atoms, 144 k-points, bands at 4 k-points): 11 s on 4 vCPUs (AMD EPYC).", "Our DFT code, r²SCAN DFPT Γ-point phonons, permittivity and Born charges with their ground state (10 atoms, 80 k-points, further k-points of its own for the field's response): 34 s on 16 vCPUs (AMD EPYC).", "pydefect, finite-size charge corrections, 14 runs: 2 to 3 s each on 4 vCPUs, summing to 33 s.", "Its runs, timed or not, include those on the perfect crystal, and the semilocal search for the defect's structures."]}}